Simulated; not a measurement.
{"step": "SiCl2CH3* → SiClCH3* + Cl*", "face": "IrSi(011)", "about": "Part of a network of reactions for the thermal atomic layer deposition of IrSi on itself. The slab was cut from the crystal at rev-vdW-DF2's lattice (a = 5.556, b = 3.295, c = 6.265 Å), and is 7.4 Å thick, with its lowest 50% of atoms held and Si outermost. In rev-vdW-DF2 it had the lowest surface energy, by only 1 to 3%, of 38 endings of 9 low-index faces that aren't polar, each in its smallest cell, at chemical potentials midway between those of the film's equilibria with its two neighbouring solids. In rev-vdW-DF2's tests of this slab with Cl, CO and an adatom, a finer k-mesh than the energies' moved an energy of adsorption by up to 0.03 eV (1.6%), and more held layers by 0.07 eV (4.1%), where the percentages are of those energies' mean size.", "method": "Plane-wave PAW DFT in our DFT code. rev-vdW-DF2 made the structures and vibrations, from starts that learned potentials proposed, and r²SCAN+rVV10, optB88-vdW and RPBE are single points on those structures. optB88-vdW is close kin to rev-vdW-DF2, so their agreement shows little, and RPBE has no dispersion, so it binds large fragments too weakly. A star marks what is adsorbed. Each fragment is alone in its cell on a clean face, where a film that grows is crowded and rough. Energies are electronic, with no zero-point energy unless they say so. The slab is Ir48Si48, with its lowest 48 atoms held, in a cell of 1.57 nm² by 25 Å, with a dipole correction. Its k-mesh is 2×2 shifted for structures and 2×2 shifted for energies, which are extrapolated from a Gaussian smearing of 0.2 eV. Each energy had a search for lower electronic states. rev-vdW-DF2's also tested for a magnet, and the other methods have spin only where it found one. Wavenumbers are with the slab held still, so by the reduced mass the stretch of a bond to one of its atoms is too low, by up to about half where that atom is much the lighter. Reactants and products are each at their lowest found, and apart, from runs that aren't among those timed here. Atoms count as bonded within 1.22 times the sum of their covalent radii plus 0.1 Å, and hollows of different stacking aren't told apart.", "search": "The learned potential PET-MAD began 18 scans and 40 guesses with the bonds half made, and refined the lowest, which it also tried at 24 other places. Another learned potential climbed from 32 copies of the lowest tops. DFT tried 4 of the lowest paths, and a lower one may exist. Moves between sites and conformers are taken to be faster than the step. One calculator jumped between all these structures, which is the likely cause of any warning on its trajectory's energy.", "known_errors": ["Against 15 barriers of small molecules on Ru, Rh, Ir and NiAl, derived from measurements (three are those of functionals that match molecular beams, one of them RPBE), the mean absolute error was 0.41 eV (46% of the mean size) in rev-vdW-DF2, 0.50 (55%) in r²SCAN+rVV10, 0.35 (39%) in optB88-vdW and 0.16 (18%) in RPBE. On average rev-vdW-DF2 put the 7 from the gas 0.56 eV (77%) too low, the 5 splittings on the surface 0.29 eV (31%) too low and the 3 recombinations 0.28 eV (22%) too high. In rev-vdW-DF2, 29 differences between them of over 0.2 eV (0.87 on average) were 58% off, and 86% had the right sign. So rev-vdW-DF2 missed our pass mark (0.2 eV and 25%, with differences under 50% off and 85% right in sign). RPBE met it. Trends between faces are barely tested. No measured case had a halogen, a precursor or a large ligand, or was on Mo or a silicide.", "A random 162 steps were searched again on PET-MAD alone, about three times as hard and from another seed. In rev-vdW-DF2 its top was over 0.1 eV lower (about 14% of a typical barrier) in 24, and that much higher in 11. Only 10 of the lower ones were converged saddles that lead to the products, and those were at most 0.5 eV lower.", "As a test of the program alone, VASP made r²SCAN+rVV10 single points on the same structures for 1099 steps of smaller fragments without spin. Its barriers differed from our DFT code's by a mean 0.004 eV (0.6% of their mean size), and by at most 0.03."], "outcome": "The top is a saddle that was converged on DFT's forces, with a negative curvature along its mode. DFT relaxations from its two sides gave the structures before and after it. Those could stop at 0.05 eV/Å, so either may be a shelf and no true minimum.", "top_above_the_reactants_eV": {"rev-vdW-DF2": 0.02, "r²SCAN+rVV10": 0.03, "optB88-vdW": 0.0, "RPBE": 0.05, "range": "0.05 eV, of values near zero (0.03 eV without RPBE)"}, "reaction_energy_eV": {"rev-vdW-DF2": -0.57, "r²SCAN+rVV10": -0.64, "optB88-vdW": -0.55, "RPBE": -0.64, "range": "0.09 eV, 15% of their mean size (0.09 eV without RPBE)", "signs": "agree"}, "rates": {"about": "By transition-state theory, at kT/h over the highest in free energy of the top and the two sides, with no tunnelling, diffusion or count of equivalent paths. Where two fragments meet, a constant is per site, and is to be multiplied by both coverages. The adsorbate's atoms vibrate harmonically on a rigid slab, with imaginary modes and those under 50 cm⁻¹ raised to that, which understates the entropy of what is loosely bound.", "°C": [200, 300, 400], "forward": {"rev-vdW-DF2_zero_point_change_to_the_top_eV": -0.01, "rev-vdW-DF2_prefactor_over_the_top_at_300_°C_per_s": "3.2e+12", "log10_rate_constant_per_s": {"rev-vdW-DF2": [12.4, 12.4, 12.4], "r²SCAN+rVV10": [12.3, 12.3, 12.4], "optB88-vdW": [12.5, 12.5, 12.5], "RPBE": [12.1, 12.2, 12.2], "range": [0.4, 0.3, 0.3], "range_without_RPBE": [0.2, 0.2, 0.1]}}, "backward": {"rev-vdW-DF2_zero_point_change_to_the_top_eV": 0.0, "rev-vdW-DF2_prefactor_over_the_top_at_300_°C_per_s": "2.9e+12", "log10_rate_constant_per_s": {"rev-vdW-DF2": [6.2, 7.3, 8.1], "r²SCAN+rVV10": [5.4, 6.6, 7.5], "optB88-vdW": [6.5, 7.6, 8.3], "RPBE": [5.2, 6.5, 7.4], "range": [1.3, 1.1, 0.9], "range_without_RPBE": [1.1, 1.0, 0.8]}}}, "in_rev-vdW-DF2": {"apart": {"SiCl2CH3*": "Si to 1 Ir; Cl to 1 Si (×2)", "SiClCH3*": "Si to 2 Ir; Cl to 1 Si", "Cl*": "Cl to 1 Si"}, "along_the_path": {"before": {"eV_against_the_top_on_the_structures_mesh": -0.02, "parting_Si5–Cl6_Å": 2.27, "bonded": "Si to 1 Ir; Cl to 1 Si (×2)"}, "top": {"eV_against_the_top_on_the_structures_mesh": 0.0, "parting_Si5–Cl6_Å": 2.48, "bonded": "Si to 1 Ir; Cl to 1 Si"}, "after": {"eV_against_the_top_on_the_structures_mesh": -0.69, "parting_Si5–Cl6_Å": 3.84, "bonded": "Si to 2 Ir; Cl to 1 Si (×2)"}}, "at_the_top": {"bonds_to_the_slab_Å": {"Si5–Ir(s)": [2.28], "Cl6–Si(s)": [2.27]}, "own_bonds_Å": {"C1–H2": 1.1, "C1–H3": 1.1, "C1–H4": 1.1, "C1–Si5": 1.87, "Si5–Cl6": 2.48, "Si5–Cl7": 2.11}, "bader_charge_e": 0.14, "bader_charges_e": {"C1": -0.73, "H2": 0.03, "H3": 0.04, "H4": 0.04, "Si5": 2.18, "Cl6": -0.69, "Cl7": -0.72}, "work_function_eV": {"clean": 4.95, "with_it": 4.78}, "d_band_centre_of_the_bonded_atoms_when_clean_eV": -2.08, "largest_move_of_a_slab_atom_Å": 0.18, "wavenumbers_cm-1": "36i 60 61 75 126 153 183 188 233 256 318 469 703 764 788 1222 1388 1392 2935 3023 3031", "structure_Å": "C1 0.00 0.00 2.65; H2 -1.09 0.11 2.76; H3 0.42 0.91 2.19; H4 0.44 -0.15 3.64; Si5 0.37 -1.48 1.57; Cl6 2.72 -1.62 2.36; Cl7 -0.34 -3.13 2.69; Ir(s) 0.71 -1.87 -0.65; Si(s) 3.05 -1.56 0.11"}}, "run_times": ["a search for a fragment's poses with the learned potential PET-MAD (103 atoms): 442 s on 16 vCPUs (Intel Xeon).", "a search for a step's saddles with the learned potential PET-MAD (103 atoms): 551 s on 16 vCPUs (AMD EPYC).", "rev-vdW-DF2 search for a saddle and its ends in our DFT code, with the learned potential PET-MAD choosing the steps, 2 runs (103 atoms): 411 to 2,745 s each on 16 vCPUs (AMD EPYC, Intel Xeon).", "rev-vdW-DF2 relaxation of a slab in our DFT code (96 atoms): 55 s on 16 vCPUs (AMD EPYC).", "rev-vdW-DF2 single point on a slab in our DFT code, with a search for lower electronic states, 3 runs (96 to 103 atoms): 29 to 330 s each on 16 vCPUs (AMD EPYC).", "r²SCAN+rVV10 single point on a slab in our DFT code, with a search for lower electronic states, 2 runs (96 to 103 atoms): 116 to 167 s each on 16 vCPUs (AMD EPYC).", "optB88-vdW single point on a slab in our DFT code, with a search for lower electronic states, 2 runs (96 to 103 atoms): 31 to 69 s each on 16 vCPUs (AMD EPYC, Intel Xeon).", "RPBE single point on a slab in our DFT code, with a search for lower electronic states, 2 runs (96 to 103 atoms): 21 to 43 s each on 16 vCPUs (AMD EPYC, Intel Xeon).", "searches for saddles and their ends with a learned potential, and not DFT (103 atoms): 6 s on one shared H100.", "rev-vdW-DF2 force constants of an adsorbate by finite differences in our DFT code, 2 runs (103 atoms): 363 to 475 s each on 16 vCPUs (AMD EPYC)."]}